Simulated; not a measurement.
{"formula": "K4U3PuO12", "space_group": "Im-3m", "property": "band gap", "method": {"name": "HSE06, without phonons or spin–orbit coupling", "program": "dft", "known_error": "We have no test on such magnets, and in our tests on four magnetic dioxides of actinides HSE06 missed the measured gap by 0.3 eV on average."}, "notes": ["Spin–orbit coupling, which is left out, splits a partly filled f shell, and may change this gap markedly.", "The remaining notes are on the crystal's structure and ground state.", "A partly filled 5f shell has several states in r²SCAN, and a calculation can end in one that is up to 0.1 eV per atom above the lowest, with another gap and another ranking of the magnetic orders.", "The ground state's moments on uranium and plutonium are the spins alone, without the orbital moments that spin–orbit coupling brings. The real moments on uranium and plutonium, and their order, may be quite different, or they may vanish.", "r²SCAN puts the filled 5f levels of plutonium too high and the empty ones too low, so the real gap may be much wider than r²SCAN's, as it was by 1.5 to 2 eV in our tests of three dioxides.", "r²SCAN+U can choose the wrong magnetic order, or give one to a crystal that really has none."], "caution": "Some of these results are doubtful; see the notes after them.", "structure": {"cell": {"a": 8.591}, "sites": [["K", "8c", 0.25, 0.25, 0.25], ["U", "6b", 0, 0.5, 0.5], ["Pu", "2a", 0, 0, 0], ["O", "12d", 0.25, 0, 0.5], ["O", "12e", 0.2492, 0, 0]], "relaxed_in": "r²SCAN+U (U = 1 eV on uranium)", "starting_structure": "a calculated one from the Alexandria database"}, "values": {"band_gap_eV": 2.2, "gap_type": null, "least_direct_gap_eV": null, "band_gap_with_spin_orbit_eV": null, "sizes_of_the_largest_moments_within_atomic_spheres_μB": {"Pu": 2.9, "U": 0.91}}, "ground_state": {"method": "r²SCAN+U", "program": "dft", "energy_above_hull_meV_per_atom": 26, "band_gap_eV": 0.85, "band_gap_with_spin_orbit_eV": 0.84, "magnetic_order": "antiferromagnetic"}, "notes_on_the_results": {"notes": ["Whether the gap is direct is left open, since the calculated cell, of 40 atoms, is nearly 8 copies of a smaller one, whose bands it folds together.", "HSE06's state is the lower of two that were found with the d or f orbitals filled differently, by 35 meV per atom.", "HSE06 with spin–orbit coupling isn't set up here for magnets. The change that the coupling makes in r²SCAN+U would leave a gap of 2.19 eV, but what it does to this partly filled shell there needn't hold in HSE06.", "The remaining notes are on the crystal's structure and ground state.", "The ground state's band edges weren't searched for again with spin–orbit coupling, so its gap with that may be too wide."]}, "run_times": {"this_property": ["HSE06 single point with band energies, 2 runs (40 atoms, 3×3×3 k-mesh, bands at 3 k-points, spin-polarised): 7.4 to 28 min each on 32 vCPUs (Intel Xeon).", "PBEsol+U single point, 4 runs (40 atoms, 4 k-points, spin-polarised): 21 to 60 s each on 4 vCPUs, summing to 2.2 min.", "PBEsol+U search for the lowest filling of the orbitals (40 atoms, 4 k-points, spin-polarised, light settings): 8.1 min on 4 vCPUs (AMD EPYC).", "HSE06 single point with band energies, with its SCF unconverged, 2 runs (40 atoms, 3×3×3 k-mesh, bands at 3 k-points, spin-polarised): 3.5 to 11 min each on 32 vCPUs.", "Together these used 27 vCPU-hours."]}}